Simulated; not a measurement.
{"formula": "NiCu2Zn3", "space_group": "P4/mmm", "property": "magnetic moments under pressure", "method": {"name": "r²SCAN, from cells of slightly less and more volume with the shape and atoms relaxed, at 0 K", "program": "dft", "known_error": "In our tests of r²SCAN on three strongly magnetic metals, the net moment's fall with pressure was within 12% of the measured one in two of them, but three times too small in YFe₂, and in 29 crystals whose d ln m/d ln V was 1 or more, another meta-GGA found no magnetic order in half, and typically differed by a factor of two in the rest."}, "caution": "The crystal's structure or ground state is in some doubt; see the notes after the results.", "values": {"log_moment_slope_with_log_volume": null, "hydrostatic_bulk_modulus_GPa": 143}, "structure": {"cell": {"a": 2.7, "c": 10.012}, "sites": [["Ni", "1a", 0, 0, 0], ["Cu", "2g", 0, 0, 0.3296], ["Zn", "1d", 0.5, 0.5, 0.5], ["Zn", "2h", 0.5, 0.5, 0.1585]], "relaxed_in": "r²SCAN", "starting_structure": "a calculated one from the Alexandria database"}, "ground_state": {"method": "r²SCAN", "program": "dft", "energy_above_hull_meV_per_atom": 7, "magnetic_order": "ferromagnetic", "kind_of_order_is_decided_in_this_method": false}, "notes_on_the_results": {"notes": ["With 2% less and more volume (steps of 0.02 in ln V), and the shape and atoms relaxed, in the same magnetic order, the pressure changes by +3.00 and −2.72 GPa, which is a bulk modulus of 143 GPa. Each 1% of volume changes a by 0.35% and c by 0.31%.", "The moments are too weak for a slope, at 0.030 μB per atom. From the squeezed cell to the stretched one, the integral of the spin density's size is 0.026, 0.030 and 0.034 μB per atom.", "The remaining notes are on the crystal's structure and ground state.", "The magnetic order is undecided, since the lowest states are too close to rank with confidence. DFT often gives a metal weak moments that the real one lacks, so this one's may not be real."]}, "run_times": {"this_property": ["r²SCAN relaxation in a fixed cell, 7 runs (6 atoms, 1,176 k-points, spin-polarised): from 11 s (1 step) to 18 s (3 steps) on 16 vCPUs (AMD EPYC), summing to 1.7 min."]}}